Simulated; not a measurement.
{"formula": "PbO", "space_group": "P4/nmm", "property": "band gap under pressure", "method": {"name": "r²SCAN+rVV10, from cells of slightly less and more volume with the shape and atoms relaxed, at 0 K", "program": "dft", "known_error": "In our tests of r²SCAN on nine mostly stiff crystals without moments, the gap's dE/d ln V was on average 1.0 eV from the measured one and its dE/dP 7 meV per GPa, though a soft crystal's error per GPa can be many times that."}, "notes": ["Its molecules, chains or layers are only weakly bound to one another, so the modulus, and any slope per GPa, is rough.", "The slopes leave out spin–orbit coupling, which can change them.", "The remaining notes are on the crystal's structure and ground state.", "The gap in r²SCAN+rVV10 is typically 20 to 30% too narrow, by our tests."], "caution": "Some of these results are doubtful; see the notes after them.", "values": {"gap_slope_with_pressure_meV_per_GPa": -177, "gap_slope_with_log_volume_eV": 4.0, "least_direct_gap_slope_with_log_volume_eV": null, "hydrostatic_bulk_modulus_GPa": 22.6}, "measured": ["The measured bulk modulus is 23.1 GPa (quoted by Canepa et al., arXiv:1204.2842, 2012).", "Crystals usually soften as they warm, so a modulus that is measured at room temperature tends to lie below the true one at 0 K.", "Measured: bulk modulus 23.1 GPa (powder, high-pressure X-ray diffraction)."], "structure": {"origin_choice": 2, "cell": {"a": 3.978, "c": 5.012}, "sites": [["Pb", "2c", 0.25, 0.25, 0.2363], ["O", "2a", 0.75, 0.25, 0]], "relaxed_in": "r²SCAN+rVV10", "starting_structure": "a measured one from the Crystallography Open Database"}, "ground_state": {"method": "r²SCAN+rVV10", "program": "dft", "energy_above_hull_meV_per_atom": 0, "band_gap_eV": 1.49, "band_gap_with_spin_orbit_eV": 1.44, "magnetic_order": "none"}, "notes_on_the_results": {"notes": ["With 2% less and more volume (steps of 0.02 in ln V), and the shape and atoms relaxed, the pressure changes by +0.49 and −0.41 GPa, which is a bulk modulus of 22.6 GPa. Each 1% of volume changes a by 0.03% and c by 0.93%.", "The r²SCAN+rVV10 gap changes by −77 meV when squeezed and by +83 meV when stretched, so dE/d ln V is 4.00 eV and dE/dP is −177.0 meV per GPa.", "The least direct gap changes by −68 meV when squeezed and by +29 meV when stretched. Those make no single slope. The squeezed side alone gives a dE/d ln V of 3.40 eV and the stretched side 1.46, and neither counts as a result.", "Its elastic constants didn't settle whether the structure is mechanically stable, and these results are for it with its symmetry kept."]}, "run_times": {"this_property": ["r²SCAN+rVV10 relaxation in a fixed cell, 5 runs (4 atoms, 490 k-points): from 4 s (1 step) to 13 s (3 steps) on 4 vCPUs (AMD EPYC), summing to 45 s.", "r²SCAN+rVV10 single point with band energies, 3 runs (4 atoms): from 3 s (96 k-points, bands at 47 k-points) to 6 s (108 k-points, bands at 47 k-points) on 4 vCPUs (AMD EPYC), summing to 15 s.", "Together these used 4.0 vCPU-minutes."]}}